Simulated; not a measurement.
{"formula": "YAlF6", "space_group": "Fm-3m", "property": "point defect", "of": {"defect": "interstitial Y"}, "method": {"name": "r²SCAN supercell at one k-point, searched from several starting structures in PBEsol, corrected for its size, and set against HSE06's band edges", "program": "VASP 6.6.1, with our DFT code for the band edges and the permittivity, and pydefect 0.10.1 for the correction"}, "notes": ["Each charge's spin was chosen at a k-point that splits degenerate levels, and in PBEsol unless another came close there, so a higher one may be the true one. Only its likeliest places were calculated, so a lower one may have been missed. Only the nearest neighbours are listed, so longer bonds may be left out.", "The remaining notes are on the crystal's structure and ground state.", "The gap of a halide in r²SCAN is typically 25 to 35% too narrow, by our tests."], "caution": "Some of these results are doubtful; see the notes after them.", "structure": {"cell": {"a": 7.949}, "sites": [["Y", "4a", 0, 0, 0], ["Al", "4b", 0.5, 0.5, 0.5], ["F", "24e", 0.273, 0, 0]], "relaxed_in": "r²SCAN", "starting_structure": "a calculated one from the Alexandria database"}, "values": {"stable_charges": null, "transition_levels": null, "formation_energy_with_fermi_level_at_valence_band_top_eV": null, "formation_energy_with_fermi_level_in_mid_gap_eV": null}, "ground_state": {"method": "r²SCAN", "program": "our DFT code", "energy_above_hull_meV_per_atom": 43, "magnetic_order": "none"}, "notes_on_the_results": {"notes": ["Charges from +3 to −3 were calculated, in a supercell of 48 atoms whose images lie 9.7 Å apart. There, at one mean-value k-point, away from Γ, VASP relaxed 14 defect structures with PBEsol, and then, with r²SCAN, the best at each charge that the defect held. A relaxation stops, often at its first step in the second functional, once it is predicted to gain under 4 meV more in the first or 8 meV in the second, and that gain is counted. One that runs out of steps may have up to 50 meV left. The size correction (after Kumagai and Oba) uses a static permittivity of 5.1.", "The band edges are HSE06's, by our DFT code, 9.6 eV apart. Aligned by the mean electrostatic potential, HSE06's valence-band top lies 1.11 eV below r²SCAN's, and its conduction-band bottom 0.27 eV above r²SCAN's, whose gap is 8.18 eV with the supercell's settings. Unless it is said below, a deep level stays put while those edges move, so its depth changes by that edge's shift.", "The defect's levels aren't settled, since at a charge of 0, −2 and −3 the whole cell rearranged. Started from the same rearrangement, the perfect supercell gains nothing that matters in PBEsol, so the rearrangement is the defect's own, and reaches too far for this cell.", "The study goes on without counting those runs of the defect, so none of the numbers below is settled. That leaves no calculated state at a charge of −2 and −3, though one there may be stable. It may lie far lower, so any formation energy below may be far too high, and any charge beyond those that were calculated is a guess. As the Fermi level rises through the gap, the defect's charge goes from +3 to +2, then +1, then 0, then −1. (+3/+2) lies 7.02 eV above the valence-band top and 2.54 eV below the conduction-band bottom. (+2/+1) lies 7.50 eV above the valence-band top and 2.06 eV below the conduction-band bottom. (+1/0) lies 8.84 eV above the valence-band top and 0.72 eV below the conduction-band bottom. (0/−1) lies 8.98 eV above the valence-band top and 0.58 eV below the conduction-band bottom.", "At a charge of +3, it has 12 F at 2.35 to 2.82 Å. At a charge of +2, with one unpaired electron and 73% of the atoms' spin on one Y, it has 10 F at 2.43 to 2.64 Å. At a charge of +1, it has 8 F at 2.18 to 2.61 Å, and one F atom has moved 1.2 Å off its site. At a charge of 0, with one unpaired electron and 79% of the atoms' spin on two Y, it has 6 F at 2.34 to 2.60 Å. At a charge of −1, it has 6 F at 2.36 to 2.85 Å, and one F atom has moved 0.8 Å away from it.", "Formation energy, not settled: −2.25 eV with the Fermi level in mid-gap (−16.60 eV at the valence-band top and 6.19 eV at the conduction-band bottom), under the conditions of growth that favour the defect most, with a chemical potential, counted from the element at 0 K, of −2.46 eV for Y, in equilibrium with elemental Al, solid AlF₃ from the Materials Project and solid YF₃ from the Materials Project. Under the conditions that favour it least, it costs 12.21 eV more. Where the energy is below zero, the defect would form until it had moved the Fermi level. These energies put the crystal 43 meV per atom above its competing phases of other formulas, so it is taken as level with them, which narrows the chemical potentials' range or fixes them.", "At a charge of +2 the defect can capture a hole from the valence-band top, which frees 7.02 eV. Its luminescence isn't settled, since its levels aren't, so these numbers are only for information. The atoms then move, by 7.1 amu^½ Å in mass-weighted distance, and give 2.45 eV to phonons, so the emission peaks at 4.57 eV. Of that relaxation, 0.87 eV is the correction for the cell's size, mostly for the ions' polarisation beyond it. The motion and its forces are only those within the cell. By the forces that set off that motion, the phonons' mean energy is 38 meV, and so the Huang–Rhys factor is 65. That makes the band 0.72 eV wide at half its height in the cold, and 0.91 eV at 300 K. The two states' parabolas cross 2.1 eV up, which is the classical barrier to capture without light. Any error in HSE06's gap passes into these energies.", "At a charge of 0, −2 and −3 at least one starting structure didn't settle, or rearranged the whole cell, and is left out.", "These further numbers aren't settled. States at a charge of 0, −2 and −3 aren't counted, since the whole cell rearranged. If they are counted, then by r²SCAN's own states, at +3, +2, +1, 0, −1, −2 and −3, (+1/0) lies 1.04 eV below the conduction-band bottom, (0/−1) lies 0.26 eV below the conduction-band bottom, (−1/−2) lies 0.10 eV below the conduction-band bottom and the uncounted state at a charge of −3 misses being stable by 1.54 eV."], "on_the_method": {"known_error": "This sort of defect wasn't checked systematically, but donors' levels deeper than 0.1 eV were 0.4 eV from measured ones on average, and anion vacancies' 0.6 eV; formation energies were 0.5 eV off for Schottky and Frenkel pairs, nearly all in halides, and a like calculation of neutral oxygen vacancies was 0.8 eV off."}}, "run_times": {"this_property": ["Our DFT code, r²SCAN single point (8 atoms, 4×4×4 k-mesh): 6 s on 4 vCPUs (Intel Xeon).", "Our DFT code, HSE06 single point (8 atoms, 4×4×4 k-mesh): 13 s on 16 vCPUs (Intel Xeon).", "Our DFT code, r²SCAN single point with band energies (8 atoms, 5×5×5 k-mesh, bands at 4 k-points): 6 s on 4 vCPUs (Intel Xeon).", "Our DFT code, r²SCAN DFPT Γ-point phonons, permittivity and Born charges with their ground state (8 atoms, 4×4×4 k-mesh, further k-points of its own for the field's response): 30 s on 4 vCPUs (Intel Xeon).", "pydefect, finite-size charge corrections, 19 runs: 1 to 3 s each on 4 vCPUs (AMD EPYC), summing to 37 s.", "Its runs, timed or not, include those on the perfect crystal, and any on an element, but not those behind its hull of competing phases."]}}